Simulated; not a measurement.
{"series": "interstitial O beside site 57 in a stack of orthorhombic Hf₀.₅Zr₀.₅O₂(100) on amorphous SiO₂, and in stacks of the same bonding, by the share of Zr among Hf and Zr", "what_changes": "the share of Zr among Hf and Zr", "about": "These values are gathered from the members' own records, and the series may have further members that aren't given here. A pair of members is compared in the methods that have both. The methods disagree on it if two put it in opposite orders, each by more than any stated margin, and it's otherwise too close to tell if one is within that margin. Signs are counted likewise. A percentage is null where the mean size is within the margin. Agreement between methods doesn't show that they're right.", "quantities": [{"quantity": "the formation energy of charge 0, in eV, with atoms exchanged with their elements", "methods_and_checks": ["Plane-wave PAW DFT, with waves that fade out about a cutoff of 510 eV and end at 561, the one k-point (¼, ¼, ¼) and 0.01 eV of Gaussian smearing. The meta-GGA r²SCAN and the screened hybrid HSE06 each relaxed all the atoms, at a fixed lattice. Each cell is a periodic stack of 200 to 350 atoms or so, and a charge's images are corrected for in a model of layered dielectrics. Each charge has the lowest form that a search found near that site with the charge kept at the defect. Where a level lies outside the stack's gap, one of its charges is only metastable, and may lie several eV over a form that gives its carrier to the bands. A layer's band edges are calculated apart, in the same functional on a k-mesh, and lined up by the potential at its inner atoms. They are the bulk material's, and lack a thin layer's confinement, though a monolayer's are those of the lone sheet. A crystal's have r²SCAN's shift from spin–orbit coupling, which nothing else has, and a glass's lie in the tails of its bands. Against 10 measured levels of dangling bonds at Si and SiC under SiO₂, HSE06 was 0.58 eV off on average (28% of the gap). That failed our check, as it did no better between like cases than predicting no change. On Si its +1/0 levels were on average 0.31 eV too low (28%), and its 0/−1 levels 0.13 eV too high (12%). On SiC those of a C adatom over a second-layer C, which may not be the measured centre, were 2.01 eV too high (62%). Against 46 measured levels of main-group defects in bulk crystals, placed in the middle of such stacks' channels, HSE06 gave a value for 43, and was 0.13 eV off on average (7% of the gap). That missed our marks, but beat predicting no change between like cases. Against 24 measured levels of transition metals placed likewise, HSE06 was 0.18 eV off on average (13% of the gap). That passed our check. Against 9 measured levels in insulators, which are less surely assigned, HSE06 gave a value for 7, and was 0.54 eV off on average (8% of the insulator's calculated gap), mostly too low. That missed our marks, but beat predicting no change between like cases. Against 36 measured valence offsets at insulators, HSE06 was 0.73 eV off on average (36% of their size), mostly too low. That missed our marks, but beat predicting no change between like cases. HSE06's isotropic hyperfine couplings were a median of 22% from 9 measured ones. That missed our marks, but beat predicting no change between like cases."], "members": [{"member": "0%: interstitial O, 5.6 Å into the orthorhombic HfO₂ from interface 2, orthorhombic HfO₂(100) over amorphous SiO₂ (started beside O57), from the valence edge of orthorhombic HfO₂", "HSE06": 1.71, "HISS": 1.7, "r²SCAN": 1.51}, {"member": "50%: interstitial O, 5.6 Å into the orthorhombic Hf₀.₅Zr₀.₅O₂ from interface 2, orthorhombic Hf₀.₅Zr₀.₅O₂(100) over amorphous SiO₂ (started beside O57), from the valence edge of orthorhombic Hf₀.₅Zr₀.₅O₂", "HSE06": 1.6, "HISS": 1.6, "r²SCAN": 1.4}], "agreement": {"margin": 0.05, "all methods": {"on_each_member's_sign": {"agree": 2, "disagree": 0}, "on_each_pair's_order": {"agree": 1, "disagree": 0}}, "HISS against HSE06": {"on_each_member's_sign": {"agree": 2, "disagree": 0}, "on_each_pair's_order": {"agree": 1, "disagree": 0}, "mean_difference": -0.005, "mean_absolute_difference_as_percent_of_the_mean_size": 0.3, "mean_absolute_difference_in_changes_between_members_as_percent_of_their_mean_size": 9.1}, "r²SCAN against HSE06": {"on_each_member's_sign": {"agree": 2, "disagree": 0}, "on_each_pair's_order": {"agree": 1, "disagree": 0}, "mean_difference": -0.2, "mean_absolute_difference_as_percent_of_the_mean_size": 12.1, "mean_absolute_difference_in_changes_between_members_as_percent_of_their_mean_size": 0.0}}}, {"quantity": "the formation energy of charge −1, in eV, with atoms exchanged with their elements and the Fermi level at the valence edge that each member names", "methods_and_checks": ["Plane-wave PAW DFT, with waves that fade out about a cutoff of 510 eV and end at 561, the one k-point (¼, ¼, ¼) and 0.01 eV of Gaussian smearing. The meta-GGA r²SCAN and the screened hybrid HSE06 each relaxed all the atoms, at a fixed lattice. Each cell is a periodic stack of 200 to 350 atoms or so, and a charge's images are corrected for in a model of layered dielectrics. Each charge has the lowest form that a search found near that site with the charge kept at the defect. Where a level lies outside the stack's gap, one of its charges is only metastable, and may lie several eV over a form that gives its carrier to the bands. A layer's band edges are calculated apart, in the same functional on a k-mesh, and lined up by the potential at its inner atoms. They are the bulk material's, and lack a thin layer's confinement, though a monolayer's are those of the lone sheet. A crystal's have r²SCAN's shift from spin–orbit coupling, which nothing else has, and a glass's lie in the tails of its bands. Against 10 measured levels of dangling bonds at Si and SiC under SiO₂, HSE06 was 0.58 eV off on average (28% of the gap). That failed our check, as it did no better between like cases than predicting no change. On Si its +1/0 levels were on average 0.31 eV too low (28%), and its 0/−1 levels 0.13 eV too high (12%). On SiC those of a C adatom over a second-layer C, which may not be the measured centre, were 2.01 eV too high (62%). Against 46 measured levels of main-group defects in bulk crystals, placed in the middle of such stacks' channels, HSE06 gave a value for 43, and was 0.13 eV off on average (7% of the gap). That missed our marks, but beat predicting no change between like cases. Against 24 measured levels of transition metals placed likewise, HSE06 was 0.18 eV off on average (13% of the gap). That passed our check. Against 9 measured levels in insulators, which are less surely assigned, HSE06 gave a value for 7, and was 0.54 eV off on average (8% of the insulator's calculated gap), mostly too low. That missed our marks, but beat predicting no change between like cases. Against 36 measured valence offsets at insulators, HSE06 was 0.73 eV off on average (36% of their size), mostly too low. That missed our marks, but beat predicting no change between like cases. HSE06's isotropic hyperfine couplings were a median of 22% from 9 measured ones. That missed our marks, but beat predicting no change between like cases."], "members": [{"member": "0%: interstitial O, 5.8 Å into the orthorhombic HfO₂ from interface 2, orthorhombic HfO₂(100) over amorphous SiO₂ (started beside O57), from the valence edge of orthorhombic HfO₂", "HSE06": 4.61, "HISS": 5.29, "r²SCAN": 3.38}, {"member": "50%: interstitial O, 5.8 Å into the orthorhombic Hf₀.₅Zr₀.₅O₂ from interface 2, orthorhombic Hf₀.₅Zr₀.₅O₂(100) over amorphous SiO₂ (started beside O57), from the valence edge of orthorhombic Hf₀.₅Zr₀.₅O₂", "HSE06": 4.48, "HISS": 5.16, "r²SCAN": 3.27}], "agreement": {"margin": 0.05, "all methods": {"on_each_member's_sign": {"agree": 2, "disagree": 0}, "on_each_pair's_order": {"agree": 1, "disagree": 0}}, "HISS against HSE06": {"on_each_member's_sign": {"agree": 2, "disagree": 0}, "on_each_pair's_order": {"agree": 1, "disagree": 0}, "mean_difference": 0.68, "mean_absolute_difference_as_percent_of_the_mean_size": 15.0, "mean_absolute_difference_in_changes_between_members_as_percent_of_their_mean_size": 0.0}, "r²SCAN against HSE06": {"on_each_member's_sign": {"agree": 2, "disagree": 0}, "on_each_pair's_order": {"agree": 1, "disagree": 0}, "mean_difference": -1.22, "mean_absolute_difference_as_percent_of_the_mean_size": 26.8, "mean_absolute_difference_in_changes_between_members_as_percent_of_their_mean_size": 15.4}}}, {"quantity": "the formation energy of charge −2, in eV, with atoms exchanged with their elements and the Fermi level at the valence edge that each member names", "methods_and_checks": ["Plane-wave PAW DFT, with waves that fade out about a cutoff of 510 eV and end at 561, the one k-point (¼, ¼, ¼) and 0.01 eV of Gaussian smearing. The meta-GGA r²SCAN and the screened hybrid HSE06 each relaxed all the atoms, at a fixed lattice. Each cell is a periodic stack of 200 to 350 atoms or so, and a charge's images are corrected for in a model of layered dielectrics. Each charge has the lowest form that a search found near that site with the charge kept at the defect. Where a level lies outside the stack's gap, one of its charges is only metastable, and may lie several eV over a form that gives its carrier to the bands. A layer's band edges are calculated apart, in the same functional on a k-mesh, and lined up by the potential at its inner atoms. They are the bulk material's, and lack a thin layer's confinement, though a monolayer's are those of the lone sheet. A crystal's have r²SCAN's shift from spin–orbit coupling, which nothing else has, and a glass's lie in the tails of its bands. Against 10 measured levels of dangling bonds at Si and SiC under SiO₂, HSE06 was 0.58 eV off on average (28% of the gap). That failed our check, as it did no better between like cases than predicting no change. On Si its +1/0 levels were on average 0.31 eV too low (28%), and its 0/−1 levels 0.13 eV too high (12%). On SiC those of a C adatom over a second-layer C, which may not be the measured centre, were 2.01 eV too high (62%). Against 46 measured levels of main-group defects in bulk crystals, placed in the middle of such stacks' channels, HSE06 gave a value for 43, and was 0.13 eV off on average (7% of the gap). That missed our marks, but beat predicting no change between like cases. Against 24 measured levels of transition metals placed likewise, HSE06 was 0.18 eV off on average (13% of the gap). That passed our check. Against 9 measured levels in insulators, which are less surely assigned, HSE06 gave a value for 7, and was 0.54 eV off on average (8% of the insulator's calculated gap), mostly too low. That missed our marks, but beat predicting no change between like cases. Against 36 measured valence offsets at insulators, HSE06 was 0.73 eV off on average (36% of their size), mostly too low. That missed our marks, but beat predicting no change between like cases. HSE06's isotropic hyperfine couplings were a median of 22% from 9 measured ones. That missed our marks, but beat predicting no change between like cases."], "members": [{"member": "0%: interstitial O, 5.9 Å into the orthorhombic HfO₂ from interface 2, orthorhombic HfO₂(100) over amorphous SiO₂ (started beside O57), from the valence edge of orthorhombic HfO₂", "HSE06": 6.44, "HISS": 7.62, "r²SCAN": 4.55}, {"member": "50%: interstitial O, 5.9 Å into the orthorhombic Hf₀.₅Zr₀.₅O₂ from interface 2, orthorhombic Hf₀.₅Zr₀.₅O₂(100) over amorphous SiO₂ (started beside O57), from the valence edge of orthorhombic Hf₀.₅Zr₀.₅O₂", "HSE06": 6.24, "HISS": 7.42, "r²SCAN": 4.39}], "agreement": {"margin": 0.05, "all methods": {"on_each_member's_sign": {"agree": 2, "disagree": 0}, "on_each_pair's_order": {"agree": 1, "disagree": 0}}, "HISS against HSE06": {"on_each_member's_sign": {"agree": 2, "disagree": 0}, "on_each_pair's_order": {"agree": 1, "disagree": 0}, "mean_difference": 1.18, "mean_absolute_difference_as_percent_of_the_mean_size": 18.6, "mean_absolute_difference_in_changes_between_members_as_percent_of_their_mean_size": 0.0}, "r²SCAN against HSE06": {"on_each_member's_sign": {"agree": 2, "disagree": 0}, "on_each_pair's_order": {"agree": 1, "disagree": 0}, "mean_difference": -1.87, "mean_absolute_difference_as_percent_of_the_mean_size": 29.5, "mean_absolute_difference_in_changes_between_members_as_percent_of_their_mean_size": 20.0}}}, {"quantity": "the level 0/−1, in eV over the valence edge that each member names", "methods_and_checks": ["Plane-wave PAW DFT, with waves that fade out about a cutoff of 510 eV and end at 561, the one k-point (¼, ¼, ¼) and 0.01 eV of Gaussian smearing. The meta-GGA r²SCAN and the screened hybrid HSE06 each relaxed all the atoms, at a fixed lattice. Each cell is a periodic stack of 200 to 350 atoms or so, and a charge's images are corrected for in a model of layered dielectrics. Each charge has the lowest form that a search found near that site with the charge kept at the defect. Where a level lies outside the stack's gap, one of its charges is only metastable, and may lie several eV over a form that gives its carrier to the bands. A layer's band edges are calculated apart, in the same functional on a k-mesh, and lined up by the potential at its inner atoms. They are the bulk material's, and lack a thin layer's confinement, though a monolayer's are those of the lone sheet. A crystal's have r²SCAN's shift from spin–orbit coupling, which nothing else has, and a glass's lie in the tails of its bands. Against 10 measured levels of dangling bonds at Si and SiC under SiO₂, HSE06 was 0.58 eV off on average (28% of the gap). That failed our check, as it did no better between like cases than predicting no change. On Si its +1/0 levels were on average 0.31 eV too low (28%), and its 0/−1 levels 0.13 eV too high (12%). On SiC those of a C adatom over a second-layer C, which may not be the measured centre, were 2.01 eV too high (62%). Against 46 measured levels of main-group defects in bulk crystals, placed in the middle of such stacks' channels, HSE06 gave a value for 43, and was 0.13 eV off on average (7% of the gap). That missed our marks, but beat predicting no change between like cases. Against 24 measured levels of transition metals placed likewise, HSE06 was 0.18 eV off on average (13% of the gap). That passed our check. Against 9 measured levels in insulators, which are less surely assigned, HSE06 gave a value for 7, and was 0.54 eV off on average (8% of the insulator's calculated gap), mostly too low. That missed our marks, but beat predicting no change between like cases. Against 36 measured valence offsets at insulators, HSE06 was 0.73 eV off on average (36% of their size), mostly too low. That missed our marks, but beat predicting no change between like cases. HSE06's isotropic hyperfine couplings were a median of 22% from 9 measured ones. That missed our marks, but beat predicting no change between like cases."], "members": [{"member": "0%: interstitial O, in charge 0, 5.6 Å into the orthorhombic HfO₂ from interface 2, orthorhombic HfO₂(100) over amorphous SiO₂; in charge −1, 5.8 Å into the orthorhombic HfO₂ from interface 2, orthorhombic HfO₂(100) over amorphous SiO₂ (started beside O57), from the valence edge of orthorhombic HfO₂", "note": "In HSE06 these two charges are never the lowest together.", "HSE06": 2.9, "HISS": 3.59, "TASK": 2.05, "r²SCAN": 1.87}, {"member": "50%: interstitial O, in charge 0, 5.6 Å into the orthorhombic Hf₀.₅Zr₀.₅O₂ from interface 2, orthorhombic Hf₀.₅Zr₀.₅O₂(100) over amorphous SiO₂; in charge −1, 5.8 Å into the orthorhombic Hf₀.₅Zr₀.₅O₂ from interface 2, orthorhombic Hf₀.₅Zr₀.₅O₂(100) over amorphous SiO₂ (started beside O57), from the valence edge of orthorhombic Hf₀.₅Zr₀.₅O₂", "note": "In HSE06 these two charges are never the lowest together.", "HSE06": 2.88, "HISS": 3.56, "TASK": 2.01, "r²SCAN": 1.86}], "agreement": {"margin": 0.05, "HISS against HSE06": {"on_each_member's_sign": {"agree": 2, "disagree": 0}, "on_each_pair's_order": {"agree": 0, "disagree": 0, "too_close_to_tell": 1}, "mean_difference": 0.685, "mean_absolute_difference_as_percent_of_the_mean_size": 23.7, "mean_absolute_difference_in_changes_between_members_as_percent_of_their_mean_size": null}, "TASK against HSE06": {"on_each_member's_sign": {"agree": 2, "disagree": 0}, "on_each_pair's_order": {"agree": 0, "disagree": 0, "too_close_to_tell": 1}, "mean_difference": -0.86, "mean_absolute_difference_as_percent_of_the_mean_size": 29.8, "mean_absolute_difference_in_changes_between_members_as_percent_of_their_mean_size": null}, "r²SCAN against HSE06": {"on_each_member's_sign": {"agree": 2, "disagree": 0}, "on_each_pair's_order": {"agree": 0, "disagree": 0, "too_close_to_tell": 1}, "mean_difference": -1.02, "mean_absolute_difference_as_percent_of_the_mean_size": 35.5, "mean_absolute_difference_in_changes_between_members_as_percent_of_their_mean_size": null}}}, {"quantity": "the level 0/−2, in eV over the valence edge that each member names", "methods_and_checks": ["Plane-wave PAW DFT, with waves that fade out about a cutoff of 510 eV and end at 561, the one k-point (¼, ¼, ¼) and 0.01 eV of Gaussian smearing. The meta-GGA r²SCAN and the screened hybrid HSE06 each relaxed all the atoms, at a fixed lattice. Each cell is a periodic stack of 200 to 350 atoms or so, and a charge's images are corrected for in a model of layered dielectrics. Each charge has the lowest form that a search found near that site with the charge kept at the defect. Where a level lies outside the stack's gap, one of its charges is only metastable, and may lie several eV over a form that gives its carrier to the bands. A layer's band edges are calculated apart, in the same functional on a k-mesh, and lined up by the potential at its inner atoms. They are the bulk material's, and lack a thin layer's confinement, though a monolayer's are those of the lone sheet. A crystal's have r²SCAN's shift from spin–orbit coupling, which nothing else has, and a glass's lie in the tails of its bands. Against 10 measured levels of dangling bonds at Si and SiC under SiO₂, HSE06 was 0.58 eV off on average (28% of the gap). That failed our check, as it did no better between like cases than predicting no change. On Si its +1/0 levels were on average 0.31 eV too low (28%), and its 0/−1 levels 0.13 eV too high (12%). On SiC those of a C adatom over a second-layer C, which may not be the measured centre, were 2.01 eV too high (62%). Against 46 measured levels of main-group defects in bulk crystals, placed in the middle of such stacks' channels, HSE06 gave a value for 43, and was 0.13 eV off on average (7% of the gap). That missed our marks, but beat predicting no change between like cases. Against 24 measured levels of transition metals placed likewise, HSE06 was 0.18 eV off on average (13% of the gap). That passed our check. Against 9 measured levels in insulators, which are less surely assigned, HSE06 gave a value for 7, and was 0.54 eV off on average (8% of the insulator's calculated gap), mostly too low. That missed our marks, but beat predicting no change between like cases. Against 36 measured valence offsets at insulators, HSE06 was 0.73 eV off on average (36% of their size), mostly too low. That missed our marks, but beat predicting no change between like cases. HSE06's isotropic hyperfine couplings were a median of 22% from 9 measured ones. That missed our marks, but beat predicting no change between like cases."], "members": [{"member": "0%: interstitial O, in charge 0, 5.6 Å into the orthorhombic HfO₂ from interface 2, orthorhombic HfO₂(100) over amorphous SiO₂; in charge −2, 5.9 Å into the orthorhombic HfO₂ from interface 2, orthorhombic HfO₂(100) over amorphous SiO₂ (started beside O57), from the valence edge of orthorhombic HfO₂", "HSE06": 2.37, "HISS": 2.96, "TASK": 1.61, "r²SCAN": 1.52}, {"member": "50%: interstitial O, in charge 0, 5.6 Å into the orthorhombic Hf₀.₅Zr₀.₅O₂ from interface 2, orthorhombic Hf₀.₅Zr₀.₅O₂(100) over amorphous SiO₂; in charge −2, 5.9 Å into the orthorhombic Hf₀.₅Zr₀.₅O₂ from interface 2, orthorhombic Hf₀.₅Zr₀.₅O₂(100) over amorphous SiO₂ (started beside O57), from the valence edge of orthorhombic Hf₀.₅Zr₀.₅O₂", "HSE06": 2.32, "HISS": 2.91, "TASK": 1.56, "r²SCAN": 1.49}], "agreement": {"margin": 0.05, "HISS against HSE06": {"on_each_member's_sign": {"agree": 2, "disagree": 0}, "on_each_pair's_order": {"agree": 0, "disagree": 0, "too_close_to_tell": 1}, "mean_difference": 0.59, "mean_absolute_difference_as_percent_of_the_mean_size": 25.2, "mean_absolute_difference_in_changes_between_members_as_percent_of_their_mean_size": 0.0}, "TASK against HSE06": {"on_each_member's_sign": {"agree": 2, "disagree": 0}, "on_each_pair's_order": {"agree": 0, "disagree": 0, "too_close_to_tell": 1}, "mean_difference": -0.76, "mean_absolute_difference_as_percent_of_the_mean_size": 32.4, "mean_absolute_difference_in_changes_between_members_as_percent_of_their_mean_size": 0.0}, "r²SCAN against HSE06": {"on_each_member's_sign": {"agree": 2, "disagree": 0}, "on_each_pair's_order": {"agree": 0, "disagree": 0, "too_close_to_tell": 1}, "mean_difference": -0.84, "mean_absolute_difference_as_percent_of_the_mean_size": 35.8, "mean_absolute_difference_in_changes_between_members_as_percent_of_their_mean_size": 40.0}}}, {"quantity": "the level −1/−2, in eV over the valence edge that each member names", "methods_and_checks": ["Plane-wave PAW DFT, with waves that fade out about a cutoff of 510 eV and end at 561, the one k-point (¼, ¼, ¼) and 0.01 eV of Gaussian smearing. The meta-GGA r²SCAN and the screened hybrid HSE06 each relaxed all the atoms, at a fixed lattice. Each cell is a periodic stack of 200 to 350 atoms or so, and a charge's images are corrected for in a model of layered dielectrics. Each charge has the lowest form that a search found near that site with the charge kept at the defect. Where a level lies outside the stack's gap, one of its charges is only metastable, and may lie several eV over a form that gives its carrier to the bands. A layer's band edges are calculated apart, in the same functional on a k-mesh, and lined up by the potential at its inner atoms. They are the bulk material's, and lack a thin layer's confinement, though a monolayer's are those of the lone sheet. A crystal's have r²SCAN's shift from spin–orbit coupling, which nothing else has, and a glass's lie in the tails of its bands. Against 10 measured levels of dangling bonds at Si and SiC under SiO₂, HSE06 was 0.58 eV off on average (28% of the gap). That failed our check, as it did no better between like cases than predicting no change. On Si its +1/0 levels were on average 0.31 eV too low (28%), and its 0/−1 levels 0.13 eV too high (12%). On SiC those of a C adatom over a second-layer C, which may not be the measured centre, were 2.01 eV too high (62%). Against 46 measured levels of main-group defects in bulk crystals, placed in the middle of such stacks' channels, HSE06 gave a value for 43, and was 0.13 eV off on average (7% of the gap). That missed our marks, but beat predicting no change between like cases. Against 24 measured levels of transition metals placed likewise, HSE06 was 0.18 eV off on average (13% of the gap). That passed our check. Against 9 measured levels in insulators, which are less surely assigned, HSE06 gave a value for 7, and was 0.54 eV off on average (8% of the insulator's calculated gap), mostly too low. That missed our marks, but beat predicting no change between like cases. Against 36 measured valence offsets at insulators, HSE06 was 0.73 eV off on average (36% of their size), mostly too low. That missed our marks, but beat predicting no change between like cases. HSE06's isotropic hyperfine couplings were a median of 22% from 9 measured ones. That missed our marks, but beat predicting no change between like cases."], "members": [{"member": "0%: interstitial O, in charge −1, 5.8 Å into the orthorhombic HfO₂ from interface 2, orthorhombic HfO₂(100) over amorphous SiO₂; in charge −2, 5.9 Å into the orthorhombic HfO₂ from interface 2, orthorhombic HfO₂(100) over amorphous SiO₂ (started beside O57), from the valence edge of orthorhombic HfO₂", "note": "In HSE06 these two charges are never the lowest together.", "HSE06": 1.83, "HISS": 2.33, "TASK": 1.18, "r²SCAN": 1.16}, {"member": "50%: interstitial O, in charge −1, 5.8 Å into the orthorhombic Hf₀.₅Zr₀.₅O₂ from interface 2, orthorhombic Hf₀.₅Zr₀.₅O₂(100) over amorphous SiO₂; in charge −2, 5.9 Å into the orthorhombic Hf₀.₅Zr₀.₅O₂ from interface 2, orthorhombic Hf₀.₅Zr₀.₅O₂(100) over amorphous SiO₂ (started beside O57), from the valence edge of orthorhombic Hf₀.₅Zr₀.₅O₂", "note": "In HSE06 these two charges are never the lowest together.", "HSE06": 1.76, "HISS": 2.26, "TASK": 1.12, "r²SCAN": 1.12}], "agreement": {"margin": 0.05, "HISS against HSE06": {"on_each_member's_sign": {"agree": 2, "disagree": 0}, "on_each_pair's_order": {"agree": 1, "disagree": 0}, "mean_difference": 0.5, "mean_absolute_difference_as_percent_of_the_mean_size": 27.9, "mean_absolute_difference_in_changes_between_members_as_percent_of_their_mean_size": 0.0}, "TASK against HSE06": {"on_each_member's_sign": {"agree": 2, "disagree": 0}, "on_each_pair's_order": {"agree": 1, "disagree": 0}, "mean_difference": -0.645, "mean_absolute_difference_as_percent_of_the_mean_size": 35.9, "mean_absolute_difference_in_changes_between_members_as_percent_of_their_mean_size": 14.3}, "r²SCAN against HSE06": {"on_each_member's_sign": {"agree": 2, "disagree": 0}, "on_each_pair's_order": {"agree": 0, "disagree": 0, "too_close_to_tell": 1}, "mean_difference": -0.655, "mean_absolute_difference_as_percent_of_the_mean_size": 36.5, "mean_absolute_difference_in_changes_between_members_as_percent_of_their_mean_size": 42.9}}}]}